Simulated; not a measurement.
{"formula": "Sr2LaBiO6", "space_group": "P2_1/c", "property": "Seebeck coefficient against doping and temperature", "of": {"carriers": "holes"}, "method": {"name": "Boltzmann equation at a constant relaxation time, on r²SCAN's bands with spin–orbit coupling", "program": "The DFT code and BoltzTraP2 26.3.1", "known_error": "In our only tests with gaps over 1 eV in r²SCAN, on three oxides and TiCoSb, whose gaps reach 2.2 eV, it fell short of all 14 measured coefficients, typically by a third."}, "notes": ["BoltzTraP2 interpolated the bands from 162 k-points that symmetry leaves distinct, and misses further points near the edges by about 2 meV.", "Each mass is that of one parabolic band with as many holes and the same conductivity or Seebeck coefficient.", "The values without an axis are for grains of all orientations side by side. In so low a symmetry the axes are the conductivity's principal ones, which are found anew at each doping and temperature.", "While one sign of carrier conducts, the coefficient depends on how the relaxation time changes with energy, and not on its length. The second set of values has scattering in proportion to the density of states, which in doped crystals missed measurements by more, nearly always falling short, and sometimes had the wrong sign.", "Doping only moves the Fermi level in the static crystal's bands, which is crude at 10²¹ per cm³. Phonon drag and polarons are left out, and whether the crystal can be so doped or so heated isn't calculated.", "The remaining notes are on the crystal's structure and ground state.", "The gap in r²SCAN is typically 20 to 30% too narrow, by our tests."], "caution": "Some of these results are doubtful; see the notes after them.", "structure": {"cell": {"a": 5.986, "b": 6.184, "c": 10.441, "beta": 124.68}, "sites": [["Sr", "4e", 0.2628, 0.0493, 0.7484], ["La", "2a", 0, 0, 0], ["Bi", "2d", 0.5, 0, 0.5], ["O", "4e", 0.1603, 0.0468, 0.2675], ["O", "4e", 0.2681, 0.6883, 0.0521], ["O", "4e", 0.3797, 0.2186, 0.0624]], "relaxed_in": "r²SCAN", "starting_structure": "a calculated one from the Materials Project"}, "values": {"net_doping_per_cm3": [1e+18, 1e+19, 1e+20, 1e+21], "seebeck_coefficient_microvolt_per_K": {"300 K": [666, 469, 280, 120], "600 K": [780, 581, 384, 199], "900 K": [836, 638, 440, 247]}, "seebeck_coefficient_with_scattering_by_density_of_states_microvolt_per_K": {"300 K": [546, 349, 165, 45], "600 K": [682, 484, 289, 117], "900 K": [756, 558, 361, 176]}, "seebeck_coefficient_by_axis_microvolt_per_K": {"best conducting": {"300 K": [665, 468, 277, 108], "600 K": [761, 563, 365, 176], "900 K": [811, 613, 415, 221]}, "second": {"300 K": [659, 462, 295, 148], "600 K": [812, 614, 418, 232], "900 K": [866, 668, 470, 276]}, "third": {"300 K": [679, 482, 276, 133], "600 K": [798, 600, 404, 222], "900 K": [861, 663, 465, 273]}}, "conductivity_over_relaxation_time_1e18_per_ohm_m_s": {"300 K": [0.011, 0.11, 1.0, 7.8], "600 K": [0.0067, 0.067, 0.66, 5.8], "900 K": [0.005, 0.05, 0.5, 4.6]}, "conductivity_over_relaxation_time_by_axis_1e18_per_ohm_m_s": {"best conducting": {"300 K": [0.02, 0.2, 1.9, 15], "600 K": [0.012, 0.12, 1.1, 9.7], "900 K": [0.0079, 0.079, 0.78, 7.1]}, "second": {"300 K": [0.0058, 0.058, 0.55, 4.6], "600 K": [0.0044, 0.044, 0.44, 4.2], "900 K": [0.0039, 0.039, 0.39, 3.8]}, "third": {"300 K": [0.0058, 0.058, 0.54, 4.1], "600 K": [0.0039, 0.038, 0.38, 3.5], "900 K": [0.0032, 0.032, 0.32, 3.1]}}, "fermi_level_below_the_valence_band_top_eV": {"300 K": [-0.13, -0.07, 0.0, 0.08], "600 K": [-0.34, -0.22, -0.1, 0.03], "900 K": [-0.57, -0.39, -0.22, -0.03]}, "conductivity_mass_in_electron_masses": {"300 K": [2.7, 2.7, 2.8, 3.6], "600 K": [4.2, 4.2, 4.3, 4.9], "900 K": [5.6, 5.6, 5.7, 6.1]}, "seebeck_mass_in_electron_masses": {"300 K": [3.8, 3.8, 4.0, 4.5], "600 K": [4.6, 4.6, 4.6, 4.7], "900 K": [4.7, 4.7, 4.7, 4.8]}, "highest_power_factor_over_relaxation_time_1e10_W_per_m_K2_s": {"300 K": 12, "600 K": 23, "900 K": 28}, "doping_at_that_power_factor_per_cm3": {"300 K": 6e+20, "600 K": 1e+21, "900 K": 1e+21}, "seebeck_coefficient_at_that_power_factor_microvolt_per_K": {"300 K": 154, "600 K": 199, "900 K": 247}, "gap_of_these_bands_eV": 2.52}, "ground_state": {"method": "r²SCAN", "program": "dft", "energy_above_hull_meV_per_atom": 0, "magnetic_order": "none"}, "notes_on_the_results": {"notes": ["The bands have a gap of 2.52 eV, against a gap of 2.50 eV without spin–orbit coupling. r²SCAN puts empty f bands too low and filled ones too high, so these results would be unreliable if the narrow f bands of La lay near a band edge, which this calculation doesn't tell.", "Within 0.3 eV of their top, the valence bands have maxima at the zone-boundary point k = (0.5, 0, 0) (one valley), at the zone-boundary point k = (0, 0.5, 0.5) (one valley, 0.03 eV lower), at the zone-boundary point k = (0, 0.5, 0.5) (one valley, 0.10 eV lower), at the zone-boundary point k = (0, 0, 0.5) (one valley, 0.15 eV lower) and further off at other points. Here k is in the reciprocal axes of the conventional cell. Valleys with a barrier of under 15 meV between them count as one.", "The highest power factor is sought among the dopings of 10¹⁷ to 10²¹ per cm³ that give the coefficient the carriers' own sign, and leave the Fermi level within 0.5 eV of the gap. At 600 and 900 K it is still rising at one of those limits.", "The remaining notes are on the crystal's structure and ground state.", "Learned potentials relaxed some other structures of this formula and put them higher, and DFT didn't calculate them, so one may still be lower."]}, "run_times": {"this_property": ["r²SCAN+SOC single point with band energies, 3 runs (20 atoms, 36 k-points): from 17 s (bands at 5 k-points) to 61 s (bands at 155 k-points) on 16 vCPUs (AMD EPYC), summing to 1.8 min.", "BoltzTraP2, band interpolation and Boltzmann transport (20 atoms, 21 bands, 162 irreducible k-points): 7 s on 4 vCPUs (AMD EPYC).", "BoltzTraP2, band interpolation and search for valleys (20 atoms, 21 bands, 162 irreducible k-points): 3 s on 4 vCPUs (AMD EPYC).", "Together these used 30 vCPU-minutes."]}}